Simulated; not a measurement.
{"formula": "La5Ru19P12", "space_group": "P-62m", "property": "electric field gradients and quadrupole couplings", "method": {"name": "r²SCAN", "program": "dft", "known_error": "In our tests on 74 crystals, 83 quadrupole couplings of various elements lay typically 10% from the measured ones, and within 25% four times in five, though small ones can be far off."}, "notes": ["The gradients are for atoms at rest. Vzz is the tensor's principal value of largest size. A coupling is the size of eQVzz/h, for the isotope's tabulated quadrupole moment Q (Stone, IAEA, INDC(NDS)-0833, 2021). A site's number counts its element's sites in the structure's order."], "caution": "Some of these results are doubtful; see the notes after them.", "values": {"sites": {"La1": {"Vzz_1e21_V_per_m2": -0.42, "asymmetry": 0.0, "Vzz_axis": "along c", "isotope": "139La", "quadrupole_coupling_size_MHz": 2.08, "highest_NQR_line_MHz": 0.446}, "La2": {"Vzz_1e21_V_per_m2": 5.77, "asymmetry": 0.57, "Vzz_axis": "at right angles to c", "isotope": "139La", "quadrupole_coupling_size_MHz": 28.7, "highest_NQR_line_MHz": 5.94}, "Ru1": {"Vzz_1e21_V_per_m2": 17.7, "asymmetry": 0.0, "isotope": "101Ru", "quadrupole_coupling_size_MHz": 196, "highest_NQR_line_MHz": 58.9}, "Ru2": {"Vzz_1e21_V_per_m2": -9.01, "asymmetry": 0.59, "isotope": "101Ru", "quadrupole_coupling_size_MHz": 100, "highest_NQR_line_MHz": 28.4}, "Ru3": {"Vzz_1e21_V_per_m2": 2.74, "asymmetry": 0.39, "isotope": "101Ru", "quadrupole_coupling_size_MHz": 30.4, "highest_NQR_line_MHz": 8.88}, "Ru4": {"Vzz_1e21_V_per_m2": 5.04, "asymmetry": 0.12, "isotope": "101Ru", "quadrupole_coupling_size_MHz": 56.1, "highest_NQR_line_MHz": 16.8}, "Ru5": {"Vzz_1e21_V_per_m2": 2.8, "asymmetry": 0.53, "isotope": "101Ru", "quadrupole_coupling_size_MHz": 31.1, "highest_NQR_line_MHz": 8.9}, "P1": {"Vzz_1e21_V_per_m2": -3.26, "asymmetry": 0.83}, "P2": {"Vzz_1e21_V_per_m2": 1.01, "asymmetry": 0.95}, "P3": {"Vzz_1e21_V_per_m2": -2.66, "asymmetry": 0.87}}}, "structure": {"cell": {"a": 12.625, "c": 4.026}, "sites": [["La", "2c", "1/3", "2/3", 0], ["La", "3g", 0.1832, 0, 0.5], ["Ru", "1a", 0, 0, 0], ["Ru", "3f", 0.5554, 0, 0], ["Ru", "3g", 0.7138, 0, 0.5], ["Ru", "6j", 0.1848, 0.8057, 0], ["Ru", "6k", 0.1237, 0.4919, 0.5], ["P", "3f", 0.3774, 0, 0], ["P", "3f", 0.81, 0, 0], ["P", "6k", 0.1708, 0.6965, 0.5]], "relaxed_in": "r²SCAN", "starting_structure": "a calculated one from the Materials Project"}, "ground_state": {"method": "r²SCAN", "program": "dft", "energy_above_hull_meV_per_atom": 4, "magnetic_order": "none"}, "notes_on_the_results": {"notes": ["At La1, a coarser mesh of k-points changes the gradient by 7%.", "At Ru1, Ru2, Ru3, Ru4, Ru5, P1, P2 and P3, a coarser mesh of k-points may change the gradient by up to a quarter, or by 0.04 × 10²¹ V/m² where it is small.", "Where the asymmetry is near 1, Vzz's sign and axis say little."]}, "run_times": {"this_property": ["r²SCAN single point with electric field gradients, 2 runs (36 atoms): 39 s (160 k-points) and 68 s (208 k-points) on 16 vCPUs (AMD EPYC)."]}}